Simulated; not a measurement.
{"formula": "Rb3MnF7", "space_group": "P4/mbm", "property": "relaxed structure and formation energy", "method": {"name": "r²SCAN+U (U = 1.7 eV on Mn)", "program": "dft", "known_error": "On oxides and halides with a U in our tests, it missed measured formation enthalpies by 0.03 eV per atom and volumes by 1% on average. Its competing phases and elements may have used one too. Put on one zero, their energies agreed within 0.13 meV per atom in nine of ten, but about one magnetic run in fifty ended in another state."}, "notes": ["A learned potential took the relaxation's first steps, and DFT finished it. No distortion of lower symmetry was looked for, except any that an order of spins or orbitals brings, so the crystal may be unstable against one.", "The hull is built from a list of measured and predicted phases of these elements, in the same method. Most of those were relaxed by a learned potential and then loosely by DFT, which in a few left the potential's cell as it was.", "The energies of the metals with a U, and of O₂, F₂ and Cl₂, each have a shift that is fitted to measured formation enthalpies.", "In our tests on fluorides of Cr and Co, the method favoured the metal's higher valence by about 0.2 eV per metal atom, which bears on the energy above the hull.", "A label such as Rb1 counts that element's sites, in the structure's order.", "The formation energy is relative to bcc Rb, Mn's fitted energy and F₂'s fitted energy.", "Our list of phases has no other structure of this formula, so none was compared.", "In our tests on five chlorides and bromides, the gap in r²SCAN with a U was up to 1.5 eV too narrow. We have tested no fluoride, whose gap may be several eV too narrow.", "r²SCAN+U can choose the wrong magnetic order, or give one to a crystal that really has none."], "caution": "Some of these results are doubtful; see the notes after them.", "values": {"formation_energy_eV_per_atom": -2.93, "energy_above_hull_meV_per_atom": 0, "band_gap_eV": 2.68, "gap_is_direct": false, "least_direct_gap_eV": 2.69, "density_g_per_cm3": 3.93, "volume_Å3_per_atom": 17.06, "magnetic_order": "ferromagnetic", "kind_of_order_is_decided_in_this_method": false, "net_moment_μB_per_formula_unit": 3.0, "dimensions_of_bonding": 3, "is_polar": false, "nearest_neighbours_Å": {"Mn–F": 1.81, "Rb–F": 2.78}, "neighbours": {"Rb1": "6 F (2 at 2.94 and 4 at 3.00 Å) [RbF₆ octahedron; 8 more F at 3.48 Å]", "Rb2": "10 F at 2.78 to 2.98 Å", "Mn": "6 F at 1.81 Å [MnF₆ octahedron]", "F1": "6 Rb (4 at 2.91 and 2 at 2.94 Å)", "F2": "1 Mn at 1.81 Å and 4 Rb (2 at 2.96 and 2 at 3.00 Å)", "F3": "1 Mn at 1.81 Å and 3 Rb (1 at 2.78 and 2 at 2.98 Å)"}, "shortest_distances_of_other_pairs_Å": {"Rb–Mn": 3.64}, "lowest_mixture_of_other_formulas": [{"formula": "Rb2MnF6", "space_group": "Fm-3m", "share_of_atoms": 0.818, "formation_energy_eV_per_atom": -2.939, "structure_is_from": "the Materials Project"}, {"formula": "RbF", "space_group": "Fm-3m", "share_of_atoms": 0.182, "formation_energy_eV_per_atom": -2.881, "structure_is_from": "the Materials Project"}], "energy_above_that_mixture_meV_per_atom": -1}, "measured": ["Measured at an unlisted temperature: a = 8.050 Å and c = 5.890 Å (Hofmann and Hoppe, Zeitschrift für anorganische und allgemeine Chemie 458, 151, 1979; COD 1531509). The relaxed volume is 1.7% smaller. In the measured cell, the relaxed fractional coordinates put every atom within 0.06 Å of its measured place.", "Measured: volume 17.35 Å³/atom (diffraction)."], "structure": {"cell": {"a": 7.989, "c": 5.881}, "sites": [["Rb", "2a", 0, 0, 0], ["Rb", "4h", 0.1897, 0.6897, 0.5], ["Mn", "2d", 0, 0.5, 0], ["F", "2b", 0, 0, 0.5], ["F", "4g", 0.1601, 0.6601, 0], ["F", "8k", 0.3881, 0.8881, 0.2207]], "relaxed_in": "r²SCAN+U (U = 1.7 eV on Mn)", "before_relaxation": {"source": "a measured one from the Crystallography Open Database", "space_group": "P4/mbm", "cell": {"a": 8.05, "c": 5.89}, "sites": [["Rb", "2a", 0, 0, 0], ["Rb", "4h", 0.195, 0.695, 0.5], ["Mn", "2d", 0, 0.5, 0], ["F", "2b", 0, 0, 0.5], ["F", "4g", 0.1634, 0.6634, 0], ["F", "8k", 0.3845, 0.8845, 0.223]]}}, "notes_on_the_results": {"notes": ["Another state ties with parallel spins, which are shown by convention.", "The lowest orders that were compared lie within 1 meV per magnetic atom of each other, so in this method the crystal would order only below about 10 K, if at all, unless other pairs of spins couple more strongly.", "The relaxed crystal is itself among the listed phases, one from the Materials Project, and the Materials Project or the COD lists a sample in its space group.", "The magnetic order is undecided, since the lowest states are too close to rank with confidence.", "Occupations of the d shells' natural orbitals, out of 1 for each spin, with U = 1.7 eV on Mn: Mn, majority 0.99 × 3, 0.41, 0.40 and minority 0.30, 0.29, 0.13 × 3.", "The band gap runs from the top of the valence bands at Γ in the minority spin to the bottom of the conduction bands at R in the other. The least direct gap within one spin lies at Z."]}, "run_times": {"relaxation_and_ground_state": ["The learned potential PET-OMat, first guess at the structure, which DFT may not use (22 atoms): 9 s on 4 vCPUs (Intel Xeon).", "r²SCAN+U single point, 6 runs (22 atoms): from 9 s (24 k-points, light settings) to 19 s (24 k-points, spin-polarised, light settings) on 4 vCPUs (AMD EPYC), summing to 84 s.", "r²SCAN+U single point, 7 runs (spin-polarised): from 11 s (44 atoms, 18 k-points, light settings) to 26 s (44 atoms, 64 k-points) on 16 vCPUs (AMD EPYC), summing to 1.8 min.", "r²SCAN+U relaxation (22 atoms, 24 k-points, spin-polarised, 5 steps): 12 s on 16 vCPUs (AMD EPYC).", "r²SCAN+U single point with band energies, 2 runs (22 atoms, 128 k-points, spin-polarised): 19 s (bands at 25 k-points) and 24 s (bands at 38 k-points) on 16 vCPUs (AMD EPYC).", "Together these used 49 vCPU-minutes."]}}